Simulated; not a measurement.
{"formula": "C4H8BrNO2", "space_group": "P2_12_12_1", "property": "relaxed structure and formation energy", "method": {"name": "r²SCAN+rVV10", "program": "dft", "known_error": "On molecular and organic crystals with hydrogen in our tests, none with a Hubbard U, it put 14 formation energies 0.1 eV per atom below their measured enthalpies, and made volumes 5% too small, on average. Its competing phases and elements may have used any of our builds. Put on one zero, their energies agreed within 0.13 meV per atom in nine of ten, but about one magnetic run in fifty ended in another state."}, "notes": ["The hull is built from a list of measured and predicted phases of these elements, in the same method. Most of those were relaxed by a learned potential and then loosely by DFT, which in a few left the potential's cell as it was.", "The formation energy leaves out zero-point energy, which matters with so much hydrogen, and in our tests those of compounds rich in N–H bonds lay 0.06 to 0.19 eV per atom below their measured enthalpies.", "The cohesive energy is relative to free atoms, and not to free molecules.", "An organic compound can lie far above the hull and still keep, since its bonds change only over high barriers.", "The groups are judged by their atoms' distances, and leave out bonds to metals.", "A label such as C1 counts that element's sites, in the structure's order.", "The formation energy is relative to graphite, H₂ molecules, O₂ molecules, N₂ molecules and solid Br₂.", "Our list of phases has no other structure of this formula, so none was compared.", "In a crystal of molecules, the gap in r²SCAN+rVV10 was typically 35 to 45% narrower than by G₀W₀ in our tests."], "values": {"formation_energy_eV_per_atom": -0.46, "energy_above_hull_meV_per_atom": 165, "cohesive_energy_eV_per_atom": 4.3, "band_gap_eV": 4.88, "gap_is_direct": true, "least_direct_gap_eV": 4.88, "density_g_per_cm3": 1.95, "volume_Å3_per_atom": 9.7, "magnetic_order": "none", "covalent_groups_of_non_metals_per_formula_unit": {"C4H8NO2": 1}, "dimensions_of_bonding": 0, "is_polar": false, "nearest_neighbours_Å": {"H–N": 1.04, "C–H": 1.09, "C–O": 1.21, "H–Br": 2.26}, "neighbours": {"C1": "2 H at 1.09 Å (110° apart), 1 O at 1.47 Å and 1 C at 1.52 Å (O–C–C 105°)", "C2": "1 H at 1.09 Å, 1 N at 1.48 Å and 2 C at 1.51 and 1.52 Å", "C3": "2 H at 1.09 Å (109° apart) and 2 C at 1.51 and 1.52 Å (C–C–C 101°)", "C4": "2 O at 1.21 and 1.34 Å (124° apart) and 1 C at 1.52 Å", "H1, H3, H4, H6 and H8": "1 C at 1.09 Å", "H2, H5 and H7": "1 N at 1.04 Å, facing 1 Br at 2.26 to 2.36 Å (N–H···Br 156 to 170°)", "O1": "2 C at 1.34 and 1.47 Å (110° apart)", "O2": "1 C at 1.21 Å", "N": "3 H at 1.04 Å and 1 C at 1.48 Å", "Br": "3 H (1 at 2.26, 1 at 2.32 and 1 at 2.36 Å)"}, "lowest_mixture_of_other_formulas": [{"formula": "H2O", "space_group": "R-3", "share_of_atoms": 0.375, "formation_energy_eV_per_atom": -1.067, "structure_is_from": "the Materials Project"}, {"formula": "NH4Br", "space_group": "P-43m", "share_of_atoms": 0.375, "formation_energy_eV_per_atom": -0.6, "structure_is_from": "the Materials Project"}, {"formula": "C", "share_of_atoms": 0.25}], "energy_above_that_mixture_meV_per_atom": 165}, "measured": ["Measured at 90 K: a = 6.142 Å, b = 9.420 Å and c = 11.039 Å (Sandifer et al., Acta Crystallographica E, 2012; COD 2236049). The relaxed volume is 2.8% smaller. In the measured cell, the relaxed fractional coordinates put every atom but H within 0.05 Å of its measured place, and every H within 0.18 Å. A measured place of H is often rough, above all where it was found with X-rays, which hardly see H and put it too near the atom that it is bonded to.", "Measured: volume 9.98 Å³/atom (90 K, diffraction)."], "structure": {"cell": {"a": 6.098, "b": 9.309, "c": 10.942}, "sites": [["C", "4a", 0.0913, 0.1541, 0.3819], ["C", "4a", 0.142, 0.8703, 0.7285], ["C", "4a", 0.1841, 0.2339, 0.2721], ["C", "4a", 0.2345, 0.016, 0.7637], ["H", "4a", -0.0127, 0.8558, 0.7773], ["H", "4a", 0.046, 0.4165, 0.9282], ["H", "4a", 0.0825, 0.6723, 0.1028], ["H", "4a", 0.0572, 0.2466, 0.2026], ["H", "4a", 0.0802, 0.7566, 0.5682], ["H", "4a", 0.1839, 0.1735, 0.4657], ["H", "4a", 0.2284, 0.9055, 0.5479], ["H", "4a", 0.2487, 0.3389, 0.2963], ["O", "4a", 0.1164, 0.0012, 0.3518], ["O", "4a", 0.1852, 0.1313, 0.7215], ["N", "4a", 0.0971, 0.8633, 0.596], ["Br", "4a", 0.0984, 0.5328, 0.4885]], "relaxed_in": "r²SCAN+rVV10", "before_relaxation": {"source": "a measured one from the Crystallography Open Database", "space_group": "P2_12_12_1", "cell": {"a": 6.142, "b": 9.42, "c": 11.039}, "sites": [["C", "4a", 0.0929, 0.1523, 0.3827], ["C", "4a", 0.1429, 0.8691, 0.7299], ["C", "4a", 0.1817, 0.2324, 0.2733], ["C", "4a", 0.2314, 0.014, 0.7645], ["H", "4a", 0.005, 0.8506, 0.7754], ["H", "4a", 0.0245, 0.4108, 0.9197], ["H", "4a", 0.0626, 0.6752, 0.1042], ["H", "4a", 0.0681, 0.2468, 0.2109], ["H", "4a", 0.0828, 0.7695, 0.5751], ["H", "4a", 0.1755, 0.1772, 0.4567], ["H", "4a", 0.2131, 0.9006, 0.5565], ["H", "4a", 0.2436, 0.3254, 0.2968], ["O", "4a", 0.1204, 0.0011, 0.353], ["O", "4a", 0.182, 0.1273, 0.7218], ["N", "4a", 0.0994, 0.8618, 0.5976], ["Br", "4a", 0.1015, 0.5358, 0.4871]]}}, "notes_on_the_results": {"notes": ["DFT reaches this structure both by itself and after a learned potential has taken the relaxation's first steps. No distortion of lower symmetry was looked for, except any that an order of spins or orbitals brings, so the crystal may be unstable against one.", "The strongest bonds, judged by their lengths, form separate C₄H₈O₂N groups and single Br atoms, and the shortest contact between those is H–Br at 2.26 Å. Between atoms other than H it is O–N at 2.97 Å.", "No moments survive from a start with parallel spins.", "The band gap is direct, at a point near k = (0.43, 0, 0). Here k is in the reciprocal axes of the conventional cell."]}, "run_times": {"relaxation_and_ground_state": ["The learned potential PET-MAD, first guess at the structure, which DFT may not use (64 atoms): 21 s on 4 vCPUs (Intel Xeon).", "r²SCAN+rVV10 single point, 2 runs (64 atoms, 16 k-points, spin-polarised): 17 to 23 s each on 16 vCPUs.", "r²SCAN+rVV10 relaxation, 4 runs (64 atoms): from 17 s (12 k-points, 5 steps) to 70 s (16 k-points, 14 steps) on 16 vCPUs, summing to 2.5 min.", "r²SCAN+rVV10 single point with band energies, 3 runs (64 atoms, 16 k-points): from 8 s (bands at 7 k-points) to 28 s (bands at 54 k-points) on 16 vCPUs (AMD EPYC), summing to 56 s.", "Together these used 66 vCPU-minutes."]}}